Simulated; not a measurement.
{"material": "amorphous SiO₂/largely crystalline HfO₂ with an oxide layer of 75% Zr and 25% Pb", "family": "dipole layers between amorphous silica and largely crystalline hafnia", "design": {"dopant": "Zr", "codopant": "Pb", "share": 25}, "added_cations_1e14_per_cm2": {"Pb": 1.81, "Zr": 5.44}, "method": "Learned potentials made this structure. NEP89 quenched the two films, and PET-MAD relaxed them, and then, with every mass set to 25 u, melted the middle of the stack at 5000 K, held it at 3200 K for 4.5 ps, cooled it to 1400 K in 9 ps and then to 100 K, and relaxed it. r²SCAN at 500 eV (PAW, Γ point, dipole correction) then relaxed it for up to 12 steps, towards 0.12 eV/Å. Atoms tagged 0 stayed where the potentials put them, and those tagged 2 moved as one body. The undoped stacks' and crystalline oxides' values were calculated beforehand in the DFT code, with the same PAW files. A threshold shift is the vacuum step of a blank, which is the same stack with a layer of HfO₂, less this stack's.", "check_against_measurements": "This method missed its check: for six elements, differences between mean shifts were 0.32 V off, where 0.25 was allowed and predicting no change gives 0.44. That supports a large change's direction, and not its size. The other quantities are unchecked. No measured shift was compared for Pb. No measured shift was compared for Zr.", "limits": "There is no silicon channel, gate metal or fixed charge, and the layer was put at the interface by hand. The potentials have no explicit long-range electrostatics. PET-MAD's energies favour large dipoles more than r²SCAN's do, so it probably exaggerates differences between layers. The slab's free faces can set its gap. The melt's height is fixed by an assumed volume for each oxide, which the added thickness mostly repeats.", "note": "This is one small glass. Its step scatters from glass to glass by 0.6 to 1.2 V, depending on the layer, so only the mean of many is a prediction. A state's shares are as the DFT code divides it among the atoms, and another division would give other shares.", "zero_of_the_shifts": "The blank only adds HfO₂ to HfO₂, which should shift nothing, yet its vacuum step lies 0.26 ± 0.05 V from that of the stack with no layer, for an unknown cause. So the zero of these shifts is unsure by about that much, and those from the blank were mostly more negative than the measured ones. This layer's mean shift is negative from the blank and positive from the stack with no layer, so the calculation doesn't show which way it moves a threshold.", "threshold_shift_of_all_cells_V": {"mean": -0.246, "standard_error": 0.059, "cells": 128, "mean_from_the_stack_with_no_layer": 0.019}, "r2SCAN": {"vacuum_step_hafnia_less_silica_eV": -1.903, "slab_gap_eV": 4.044, "highest_filled_state_shares": {"Si": 0.0, "O": 0.83, "Hf": 0.02, "Pb": 0.13, "Zr": 0.02}, "lowest_empty_state_shares": {"Si": 0.02, "O": 0.36, "Hf": 0.01, "Pb": 0.56, "Zr": 0.04}, "threshold_shift_V": -0.402, "largest_force_left_eV_per_angstrom": 0.114, "dopants": {"Pb": {"effective_coordination_number": 2.49, "oxygen_bond_angstrom": 2.258, "share_of_its_oxygens_on_Si": 0.4, "share_of_its_oxygens_on_Hf": 0.4}, "Zr": {"effective_coordination_number": 5.19, "oxygen_bond_angstrom": 2.078, "share_of_its_oxygens_on_Si": 0.3, "share_of_its_oxygens_on_Hf": 0.52}}, "Si_O_Si_bridges": 42, "oxygens_on_one_Si": 13, "O_O_bonds": 0}, "structure_from_the_learned_potentials": {"cell_angstrom": [10.5, 10.5, 29.0], "elements": "Si O Si Si Si O O Si O O Si O O O O O Si O Si O O O O Si O Si Si O O O O Si O O O Si Si Si O O O Si Si Si Si O Si O O O O O O Si O O Si O O O O O O O O O Si O O Si O O Hf Hf O O O O Hf O Hf O O O O O O O Hf O O O O Hf Hf O O O Hf Hf O O Hf Hf O O O Hf O O O O O O O Hf Hf O Hf O O O O O O O O Hf O Hf O Hf Hf O O Hf O Hf O Hf O Hf Hf O O O Pb Pb Zr O Zr O O O Zr O O O Zr O Zr O O O Zr O", "tags": "0001010000011000011101010110001101000011101101101010110000110100111010112122212111221112112122221221222122112211222122111122111212112112212211111111111111111111111111", "positions_angstrom": [[4.517, 4.554, 6.042], [3.075, 4.313, 6.736], [4.161, 9.939, 6.06], [6.976, 8.151, 12.189], [8.043, 7.101, 6.125], [4.303, 0.726, 10.078], [4.951, 3.144, 5.386], [3.866, 0.668, 8.54], [1.1, 3.578, 8.402], [8.564, 9.489, 8.491], [5.426, 1.963, 6.403], [7.605, 8.403, 10.702], [10.341, 3.093, 12.842], [9.339, 2.092, 8.131], [1.422, 2.11, 6.295], [8.844, 5.83, 5.529], [1.598, 0.598, 6.876], [2.161, 10.394, 18.088], [4.108, 1.148, 11.622], [9.542, 10.105, 10.961], [9.036, 8.365, 6.187], [4.064, 5.135, 11.403], [6.899, 2.22, 6.968], [9.525, 6.864, 13.201], [2.257, 0.732, 8.354], [4.719, 6.546, 10.87], [8.211, 9.757, 10.03], [7.51, 6.721, 7.623], [4.508, 1.939, 7.757], [8.569, 0.456, 6.234], [1.532, 9.351, 11.233], [0.158, 9.633, 12.039], [5.689, 4.797, 7.149], [2.653, 8.02, 13.241], [2.621, 10.382, 5.84], [6.006, 6.187, 7.921], [9.541, 4.578, 6.244], [8.461, 1.982, 6.749], [3.617, 7.774, 10.763], [5.54, 6.202, 9.491], [7.24, 0.519, 10.16], [9.264, 9.726, 7.024], [2.96, 4.089, 12.012], [2.918, 8.773, 11.863], [1.624, 3.633, 6.849], [3.702, 10.192, 12.315], [0.014, 1.822, 13.852], [5.227, 0.574, 5.588], [5.726, 7.134, 11.993], [0.638, 4.596, 5.985], [1.541, 4.488, 11.331], [5.017, 7.252, 7.201], [9.127, 1.61, 14.662], [7.041, 9.171, 19.179], [9.304, 4.631, 7.878], [4.519, 5.859, 5.051], [5.155, 7.275, 5.574], [0.322, 10.137, 7.068], [6.716, 9.63, 12.859], [6.374, 1.523, 15.262], [6.736, 7.377, 5.19], [10.279, 8.267, 12.824], [4.384, 8.617, 5.153], [4.37, 9.854, 7.699], [0.337, 0.414, 13.063], [9.753, 3.631, 10.35], [10.494, 4.244, 11.686], [8.979, 3.137, 5.727], [1.388, 9.009, 16.032], [10.008, 3.449, 8.763], [3.21, 2.502, 11.622], [9.831, 5.649, 12.13], [3.737, 2.902, 22.428], [2.101, 6.434, 19.822], [8.981, 1.491, 21.943], [3.74, 1.529, 23.903], [1.99, 4.02, 22.126], [3.662, 2.652, 20.214], [0.239, 2.905, 22.424], [7.262, 2.574, 20.296], [5.435, 1.184, 19.886], [9.547, 7.191, 17.821], [5.486, 1.491, 21.942], [3.735, 6.789, 23.874], [3.733, 3.651, 16.408], [9.07, 4.734, 18.429], [5.495, 2.454, 18.333], [1.992, 9.276, 22.114], [5.649, 6.417, 19.777], [7.296, 6.472, 15.819], [7.238, 4.35, 23.947], [0.166, 2.558, 20.158], [3.734, 4.347, 23.949], [0.241, 8.159, 22.395], [5.486, 5.498, 23.512], [8.986, 4.016, 22.132], [0.368, 5.335, 20.055], [3.744, 9.585, 23.933], [8.991, 0.235, 23.52], [0.132, 8.994, 18.185], [5.486, 4.017, 22.137], [0.24, 4.35, 23.941], [7.241, 8.156, 22.399], [3.872, 3.85, 18.499], [0.237, 6.789, 23.866], [5.483, 6.744, 21.92], [5.565, 5.015, 18.215], [9.148, 6.422, 19.792], [5.495, 9.274, 22.118], [1.99, 6.749, 21.916], [10.179, 0.142, 16.787], [3.52, 0.07, 15.278], [7.235, 1.531, 23.904], [0.242, 9.587, 23.933], [0.24, 1.53, 23.894], [8.891, 1.01, 19.856], [3.742, 8.157, 22.396], [7.235, 6.79, 23.875], [7.205, 3.751, 18.546], [3.916, 7.869, 20.196], [6.434, 7.75, 18.304], [5.032, 8.46, 14.645], [8.982, 6.746, 21.917], [7.244, 9.586, 23.938], [2.819, 4.182, 13.61], [0.267, 4.293, 16.473], [1.919, 7.907, 18.497], [1.989, 5.498, 23.505], [0.035, 7.928, 20.198], [7.235, 2.903, 22.43], [1.899, 2.412, 18.108], [2.122, 4.315, 15.472], [8.988, 5.497, 23.507], [3.659, 0.138, 20.065], [7.314, 5.347, 20.032], [5.493, 0.235, 23.522], [1.994, 1.493, 21.941], [0.466, 3.895, 18.523], [8.99, 9.274, 22.115], [1.993, 0.235, 23.519], [2.5, 6.195, 15.561], [1.914, 1.224, 19.768], [3.662, 9.099, 18.628], [4.209, 8.088, 16.991], [7.642, 3.958, 16.503], [8.472, 9.666, 18.48], [7.572, 1.462, 12.036], [5.845, 3.734, 15.13], [2.981, 8.047, 15.216], [5.64, 9.992, 18.598], [1.754, 0.484, 16.171], [5.346, 1.482, 12.631], [8.433, 1.933, 18.1], [1.225, 2.104, 14.916], [9.022, 5.616, 16.378], [2.126, 5.003, 18.287], [7.158, 0.002, 20.316], [3.867, 5.373, 19.995], [6.204, 7.994, 16.248], [0.187, 0.029, 19.663], [8.283, 0.857, 16.315], [7.348, 7.974, 20.342], [7.962, 7.258, 13.111], [9.875, 6.285, 14.664], [5.405, 10.486, 14.316], [7.12, 9.722, 15.845]]}, "structure_after_r2SCAN": {"cell_angstrom": [10.5, 10.5, 29.0], "elements": "Si O Si Si Si O O Si O O Si O O O O O Si O Si O O O O Si O Si Si O O O O Si O O O Si Si Si O O O Si Si Si Si O Si O O O O O O Si O O Si O O O O O O O O O Si O O Si O O Hf Hf O O O O Hf O Hf O O O O O O O Hf O O O O Hf Hf O O O Hf Hf O O Hf Hf O O O Hf O O O O O O O Hf Hf O Hf O O O O O O O O Hf O Hf O Hf Hf O O Hf O Hf O Hf O Hf Hf O O O Pb Pb Zr O Zr O O O Zr O O O Zr O Zr O O O Zr O", "tags": "0001010000011000011101010110001101000011101101101010110000110100111010112122212111221112112122221221222122112211222122111122111212112112212211111111111111111111111111", "positions_angstrom": [[4.517, 4.554, 6.042], [3.075, 4.313, 6.736], [4.161, 9.939, 6.06], [7.038, 7.985, 12.106], [8.043, 7.101, 6.125], [4.391, 0.62, 10.041], [4.951, 3.144, 5.386], [3.866, 0.668, 8.54], [1.1, 3.578, 8.402], [8.564, 9.489, 8.491], [5.426, 1.963, 6.403], [7.648, 8.283, 10.625], [10.442, 2.969, 12.807], [9.339, 2.092, 8.131], [1.422, 2.11, 6.295], [8.844, 5.83, 5.529], [1.598, 0.598, 6.876], [2.363, 10.042, 17.943], [4.143, 0.958, 11.591], [9.559, 10.026, 10.947], [9.036, 8.365, 6.187], [4.149, 4.956, 11.342], [6.899, 2.22, 6.968], [9.618, 6.76, 13.126], [2.257, 0.732, 8.354], [4.762, 6.39, 10.84], [8.221, 9.687, 10.036], [7.51, 6.721, 7.623], [4.508, 1.939, 7.757], [8.569, 0.456, 6.234], [1.537, 9.107, 11.076], [0.225, 9.504, 11.932], [5.689, 4.797, 7.149], [2.66, 7.814, 13.126], [2.621, 10.382, 5.84], [6.006, 6.187, 7.921], [9.541, 4.578, 6.244], [8.461, 1.982, 6.749], [3.651, 7.586, 10.68], [5.594, 6.097, 9.478], [7.248, 0.438, 10.214], [9.264, 9.726, 7.024], [3.038, 3.91, 11.929], [2.919, 8.579, 11.752], [1.624, 3.633, 6.849], [3.686, 9.995, 12.199], [0.172, 1.635, 13.726], [5.227, 0.574, 5.588], [5.778, 6.978, 11.946], [0.638, 4.596, 5.985], [1.624, 4.322, 11.256], [5.017, 7.252, 7.201], [9.269, 1.3, 14.461], [7.25, 8.812, 18.925], [9.304, 4.631, 7.878], [4.519, 5.859, 5.051], [5.155, 7.275, 5.574], [0.322, 10.137, 7.068], [6.784, 9.446, 12.789], [6.564, 1.237, 15.184], [6.736, 7.377, 5.19], [10.314, 8.196, 12.791], [4.384, 8.617, 5.153], [4.37, 9.854, 7.699], [0.576, 0.289, 12.887], [9.763, 3.558, 10.353], [10.583, 4.125, 11.653], [8.979, 3.137, 5.727], [1.536, 8.74, 15.964], [10.008, 3.449, 8.763], [3.27, 2.327, 11.56], [9.962, 5.552, 12.068], [3.943, 2.532, 22.194], [2.287, 6.066, 19.586], [9.186, 1.121, 21.709], [3.945, 1.16, 23.668], [2.196, 3.65, 21.892], [3.822, 2.289, 19.963], [0.444, 2.535, 22.189], [7.472, 2.204, 20.078], [5.639, 0.807, 19.662], [9.727, 6.863, 17.619], [5.692, 1.121, 21.708], [3.941, 6.42, 23.639], [3.953, 3.34, 16.218], [9.249, 4.405, 18.237], [5.697, 2.103, 18.131], [2.198, 8.907, 21.88], [5.85, 6.076, 19.534], [7.401, 6.064, 15.604], [7.444, 3.98, 23.712], [0.382, 2.202, 19.938], [3.94, 3.978, 23.714], [0.447, 7.79, 22.16], [5.692, 5.128, 23.278], [9.192, 3.647, 21.897], [0.565, 4.97, 19.825], [3.949, 9.216, 23.698], [9.196, -0.135, 23.286], [0.348, 8.66, 17.924], [5.691, 3.648, 21.902], [0.446, 3.98, 23.707], [7.446, 7.786, 22.164], [4.1, 3.512, 18.284], [0.443, 6.42, 23.632], [5.689, 6.375, 21.686], [5.771, 4.67, 17.988], [9.343, 6.079, 19.577], [5.701, 8.904, 21.883], [2.196, 6.38, 21.682], [10.374, -0.109, 16.594], [3.656, -0.189, 15.196], [7.441, 1.162, 23.67], [0.448, 9.218, 23.698], [0.446, 1.161, 23.659], [9.093, 0.642, 19.632], [3.948, 7.787, 22.162], [7.441, 6.42, 23.641], [7.404, 3.399, 18.348], [4.118, 7.503, 19.974], [6.668, 7.4, 18.047], [5.118, 8.185, 14.477], [9.188, 6.376, 21.683], [7.45, 9.217, 23.703], [2.928, 3.979, 13.524], [0.398, 4.019, 16.279], [2.118, 7.548, 18.283], [2.195, 5.128, 23.271], [0.257, 7.549, 19.983], [7.441, 2.534, 22.195], [2.008, 2.0, 17.792], [2.292, 4.043, 15.387], [9.193, 5.128, 23.273], [3.871, -0.223, 19.877], [7.495, 4.998, 19.828], [5.699, -0.134, 23.287], [2.199, 1.124, 21.707], [0.622, 3.537, 18.305], [9.196, 8.905, 21.881], [2.199, -0.134, 23.284], [2.634, 5.934, 15.434], [2.116, 0.87, 19.547], [3.848, 8.743, 18.43], [4.399, 7.71, 16.818], [7.84, 3.605, 16.322], [8.669, 9.341, 18.223], [7.585, 1.493, 12.003], [6.038, 3.468, 14.976], [3.088, 7.783, 15.082], [5.832, 9.626, 18.381], [1.906, 0.291, 16.085], [5.368, 1.258, 12.63], [8.637, 1.599, 17.899], [1.377, 1.892, 14.801], [9.174, 5.319, 16.2], [2.312, 4.606, 18.045], [7.363, -0.369, 20.082], [4.064, 5.02, 19.76], [6.351, 7.631, 15.995], [0.384, -0.33, 19.447], [8.435, 0.519, 16.123], [7.556, 7.621, 20.096], [8.042, 7.093, 13.012], [9.997, 6.173, 14.573], [5.533, 10.236, 14.249], [7.267, 9.382, 15.666]]}, "run_times": ["melt and quench of 2 cells with the learned potential PET-MAD, 64 runs (166 atoms): 2,293 to 5,320 s each on 4 vCPUs (AMD EPYC, Intel Xeon).", "r²SCAN relaxation, 128 runs (166 atoms): 128 to 1,080 s each on 16 vCPUs (AMD EPYC, Intel Xeon).", "HSE06 single point, 4 runs (166 atoms): 468 to 737 s each on 16 vCPUs (AMD EPYC, Intel Xeon)."]}